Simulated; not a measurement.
{"formula": "TlAsTeO6", "space_group": "P312", "property": "relaxed structure and formation energy", "method": {"name": "r²SCAN", "program": "our DFT code", "known_error": "On oxides and halides in our tests, it missed measured formation enthalpies by 0.07 eV per atom and volumes by 1% on average. Its competing phases and elements may have used any of our builds. Put on one zero, their energies agreed within 0.13 meV per atom in nine of ten, but about one magnetic run in fifty ended in another state."}, "notes": ["A learned potential took the relaxation's first steps, and DFT finished it. No distortion of lower symmetry was looked for, except any that an order of spins or orbitals brings, so the crystal may be unstable against one.", "The values with spin–orbit coupling rest on a further run, with no atom moved. All the others leave it out. In our tests on six compounds, our DFT code and VASP differed by 0.01 eV per atom on average in the coupling's effect on the formation energy.", "The hull is built from a list of measured and predicted phases of these elements, in the same method. Most of those were relaxed by a learned potential and then loosely by DFT, which in a few left the potential's cell as it was.", "Without spin–orbit coupling, which lowers free atoms of Tl, Pb, Bi and Po, the cohesive energy is too high.", "Our list of phases has no other structure of this formula, so none was compared.", "The gap in r²SCAN is typically 20 to 30% too narrow, by our tests."], "values": {"formation_energy_eV_per_atom": -1.141, "energy_above_hull_meV_per_atom": 0, "cohesive_energy_eV_per_atom": 3.84, "band_gap_eV": 2.52, "gap_is_direct": false, "least_direct_gap_eV": 2.76, "density_g_per_cm3": 5.99, "volume_Å3_per_atom": 15.49, "magnetic_order": "none", "formation_energy_with_spin_orbit_eV_per_atom": -1.111, "band_gap_with_spin_orbit_eV": 2.49, "least_direct_gap_with_spin_orbit_eV": 2.73, "dimensions_of_bonding": 3, "is_polar": false, "nearest_neighbours_Å": {"As–O": 1.85, "Te–O": 1.94, "Tl–O": 2.86}, "neighbours": {"Tl": "6 O at 2.86 Å", "As": "6 O at 1.85 Å [AsO₆ octahedron, angles 82 to 98°]", "Te": "6 O at 1.94 Å [TeO₆ octahedron, angles 78 to 98°]", "O": "1 As at 1.85 Å, 1 Te at 1.94 Å (As–O–Te 100°) and 1 Tl at 2.86 Å"}, "lowest_mixture_of_other_formulas": [{"formula": "TlAs2O6", "space_group": "P-31m", "share_of_atoms": 0.5, "formation_energy_eV_per_atom": -1.237, "structure_is_from": "OQMD"}, {"formula": "TlTe2O6", "space_group": "C2/m", "share_of_atoms": 0.5, "formation_energy_eV_per_atom": -1.019, "structure_is_by_analogy": true}], "energy_above_that_mixture_meV_per_atom": -13}, "structure": {"cell": {"a": 5.027, "c": 6.372}, "sites": [["Tl", "1a", 0, 0, 0], ["As", "1d", "1/3", "2/3", 0.5], ["Te", "1f", "2/3", "1/3", 0.5], ["O", "6l", 0.0132, 0.3887, 0.6669]], "relaxed_in": "r²SCAN", "before_relaxation": {"source": "a calculated one from the Alexandria database", "space_group": "P312", "cell": {"a": 5.11, "c": 6.442}, "sites": [["Tl", "1a", 0, 0, 0], ["As", "1d", "1/3", "2/3", 0.5], ["Te", "1f", "2/3", "1/3", 0.5], ["O", "6l", 0.0124, 0.3903, 0.6689]]}}, "notes_on_the_results": {"notes": ["Through its 6 O, Tl shares corners with 6 As and 6 Te. Through its 6 O, As shares edges with 3 Te, and corners with 6 Tl. Through its 6 O, Te shares edges with 3 As, and corners with 6 Tl.", "The formation energy is relative to hcp Tl, black As (not its usual form), trigonal Te and O₂ molecules.", "The relaxed crystal is itself among the listed phases, one from Alexandria.", "No moments survive from a start with parallel spins.", "The band gap is indirect, from a point near k = (0.67, −0.33, 0.21) to A. The least direct gap lies at A. Here k is in the reciprocal axes of the conventional cell."]}, "run_times": {"relaxation_and_ground_state": ["The learned potential PET-MAD, first guess at the structure, which DFT may not use (9 atoms): 15 s on 4 vCPUs (Intel Xeon).", "Our DFT code, r²SCAN single point, 2 runs (9 atoms): 7 s (48 k-points) and 10 s (81 k-points, spin-polarised) on 4 vCPUs (Intel Xeon).", "Our DFT code, r²SCAN relaxation (9 atoms, 81 k-points, 6 steps): 12 s on 4 vCPUs (Intel Xeon).", "Our DFT code, r²SCAN relaxation (9 atoms, 294 k-points, 2 steps): 5 s on 16 vCPUs (AMD EPYC).", "Our DFT code, r²SCAN single point with band energies, 3 runs (9 atoms, 81 k-points): from 11 s (bands at 22 k-points) to 15 s (bands at 67 k-points) on 4 vCPUs (Intel Xeon), summing to 37 s.", "Our DFT code, r²SCAN+SOC single point with band energies (9 atoms, 48 k-points, bands at 10 k-points): 17 s on 4 vCPUs (Intel Xeon).", "Together these used 7.9 vCPU-minutes."]}}